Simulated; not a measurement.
{"material": "amorphous Sb₄₀Se₅₂Te₈", "nominal_atomic_percent": {"Sb": 40.0, "Se": 52.0, "Te": 8.0}, "how_its_cells_were_made": "A learned potential (a NEP) cooled 6 melts of about 100 atoms (starting temperature 1200 K) at 0.7 to 2.1 K/ps, under 0.3 GPa, and another, PET-MAD, annealed them. VASP, in r²SCAN+rVV10 without spin, then relaxed each glass's atoms and volume at 0 K. The melts were cooled under a load, which was chosen to bring six trial glasses near their measured densities. So fast a quench leaves more disorder than a real glass has, and the composition may really crystallise or unmix.", "cell": "Number 2 of 6. One cell's values scatter about the glass's.", "atoms_in_the_cell": {"Sb": 40, "Se": 52, "Te": 8}, "structure": {"method": "A learned potential's quench, last relaxed in r²SCAN+rVV10 by our DFT code.", "cubic_cell_side_angstrom": 14.644, "positions_angstrom": {"Sb": [[14.62, 7.33, 5.06], [11.66, 11.56, 2.29], [2.19, 1.74, 0.17], [6.18, 3.77, 9.23], [12.49, 5.05, 0.39], [0.68, 7.05, 13.17], [11.31, 8.48, 6.4], [4.02, 9.69, 9.85], [10.44, 1.18, 11.46], [0.03, 8.95, 10.01], [11.15, 4.33, 8.54], [7.46, 12.31, 9.96], [3.42, 4.35, 12.13], [9.45, 5.37, 12.53], [11.14, 8.79, 13.34], [6.93, 0.67, 2.27], [1.16, 0.74, 3.95], [0.8, 13.25, 11.89], [12.29, 13.95, 4.99], [1.13, 5.89, 8.6], [5.0, 11.9, 3.37], [11.79, 1.12, 1.33], [1.72, 10.71, 6.43], [1.81, 4.62, 3.59], [4.3, 7.45, 14.54], [13.16, 11.97, 8.38], [1.02, 10.11, 1.69], [13.91, 2.33, 10.97], [5.06, 7.8, 5.84], [9.44, 12.92, 14.21], [3.92, 13.59, 8.05], [6.51, 1.73, 13.03], [7.77, 10.96, 5.72], [7.69, 8.6, 11.28], [4.06, 13.43, 14.17], [7.46, 1.1, 7.43], [9.0, 5.77, 5.57], [7.5, 7.78, 1.8], [5.8, 4.5, 3.27], [2.14, 2.02, 7.79]], "Se": [[4.99, 7.52, 2.52], [3.28, 12.5, 11.82], [8.16, 5.37, 2.61], [10.31, 3.53, 6.27], [13.73, 13.0, 3.03], [5.59, 5.24, 5.82], [6.01, 4.8, 11.58], [0.1, 3.59, 7.9], [9.59, 0.92, 14.53], [11.67, 4.04, 12.75], [12.26, 9.83, 9.6], [3.47, 3.89, 8.93], [8.6, 10.11, 9.29], [10.41, 6.79, 0.31], [4.48, 14.37, 2.7], [2.77, 2.53, 5.05], [8.79, 9.92, 13.33], [6.25, 1.18, 9.75], [6.54, 13.75, 13.31], [10.35, 10.84, 5.61], [9.7, 7.04, 7.86], [1.32, 0.83, 10.48], [5.16, 11.27, 8.02], [10.58, 7.35, 11.23], [0.41, 2.43, 2.11], [1.62, 7.65, 1.17], [5.42, 0.03, 6.24], [13.83, 10.94, 6.06], [11.13, 3.55, 2.0], [2.9, 7.16, 11.84], [6.89, 6.89, 14.04], [0.86, 14.19, 14.44], [4.05, 1.62, 12.28], [13.65, 6.88, 7.45], [14.0, 6.39, 10.66], [2.23, 9.74, 4.01], [13.96, 5.05, 3.96], [7.18, 2.39, 4.2], [13.84, 1.33, 5.53], [10.85, 7.08, 4.24], [9.06, 4.1, 10.12], [12.74, 0.59, 12.56], [11.99, 12.29, 14.46], [3.77, 4.89, 0.06], [7.49, 8.4, 5.03], [2.25, 6.25, 5.74], [5.85, 2.49, 0.8], [2.46, 13.13, 5.92], [0.93, 11.83, 9.24], [7.61, 12.02, 3.33], [5.65, 10.18, 11.83], [10.47, 0.32, 3.45]], "Te": [[13.04, 9.11, 2.15], [0.53, 3.55, 13.4], [5.34, 7.46, 8.71], [0.08, 9.8, 12.72], [11.77, 1.41, 8.92], [8.96, 13.42, 7.78], [4.56, 10.9, 0.74], [10.0, 12.95, 11.4]]}}, "density": {"method": "The volume that VASP's r²SCAN+rVV10 gave after the learned potential's quench.", "known_error": "It was about 4% under the measured density in 32 chalcogenide glasses and films.", "g_per_cm3": 5.29}, "thermal_conductivity": {"method": "Calculated by the harmonic theory of Allen and Feldman, in r²SCAN+rVV10 without spin, by our plane-wave PAW DFT code. That relaxed the cell's atoms again at its volume, to 0.003 eV/Å, and found its force constants by perturbation theory, at 300 eV and Γ. They were interpolated to 4×4×4 wavevectors, with the long-ranged forces of the Born charges. A mode's diffusivity sums its couplings to the others by the heat flux, and we gave that sum's delta function a Gaussian's standard deviation of 0.32 meV, which is four spacings of the lower half of the modes. The modes have Bose–Einstein statistics, and the structure is frozen at every temperature. Anharmonicity, the long free paths of sound waves, any electrons' heat and a film's interfaces are left out.", "known_error": "It usually reads low, and it failed its check on changes. For about 35 chalcogenide glasses and films at room temperature, it gave a median of about 0.75 of the measured value, and 0.6 to 1.15 for eight in ten. Most bulk selenides read about 0.7, as did Ge₂Sb₂Te₅, the best-measured film, while one laboratory's films and two Te-rich glasses mostly read high. It followed the changes among bulk Ge–Ga–Se glasses, but among like tellurides it did worse than assuming none. Other temperatures are unchecked, and many such glasses soften or crystallise below 600 K.", "at_300_k_w_per_m_k": 0.183, "along_x_y_and_z_at_300_k_w_per_m_k": [0.172, 0.192, 0.185], "by_temperature_w_per_m_k": {"100 K": 0.164, "150 K": 0.175, "200 K": 0.179, "250 K": 0.182, "300 K": 0.183, "400 K": 0.184, "500 K": 0.185, "600 K": 0.185}}, "dielectric_response": {"method": "Perturbation theory in r²SCAN+rVV10 by our DFT code, on one shifted k-point, with the ions' part from the harmonic modes at Γ. One soft mode can dominate that part in a cell.", "known_error": "These weren't checked against measurements, and defect levels in a quenched cell's gap can inflate them. In 99 chalcogenide cells the electronic constant was a median 6% above that of a method in VASP, and the static one 9%. In this cell, the program warned that the k-points may be too few for this response.", "electronic_dielectric_constant": 11.5, "static_dielectric_constant": 28.0, "mean_born_charges_e": {"Sb": 3.2, "Se": -2.17, "Te": -1.89}}, "notes_on_the_results": {"remarks": ["2 of the 6 melts showed Bragg peaks at first, and ended amorphous only when cooled again, faster."]}, "run_times": ["r²SCAN+rVV10 relaxation, perturbation theory with a field and Allen–Feldman sums in our DFT code (100 atoms): 1,262 s on 16 vCPUs (AMD EPYC)."]}